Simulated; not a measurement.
{"formula": "CuP2O6", "space_group": "C2/c", "property": "effective masses", "method": {"name": "r²SCAN without spin–orbit coupling or phonons, as the bare bands' conductivity masses, averaged over each edge's carriers at 300 K", "program": "The DFT code and BoltzTraP2 26.3.1", "known_error": "We have no test on magnets or on bands as narrow as its electrons' and holes', whose masses depend strongly on the functional, and whose real carriers often hop as small polarons."}, "notes": ["A carrier's mass is the harmonic mean over directions.", "The distance to the next band is the least at one k-point, among the states within 0.1 eV of the edge.", "The moments are held in their order, which a real crystal may have lost at 300 K. Another order, even of nearly the same energy, can halve or double a heavy mass.", "Values are capped at 50 mₑ. A heavier mass is only rough, and the interpolation's noise can make it far too light.", "Coordinates of k are in the reciprocal axes of the conventional cell.", "The remaining notes are on the crystal's structure and ground state.", "r²SCAN can choose the wrong magnetic order, or give one to a crystal that really has none."], "caution": "Some of these results are doubtful; see the notes after them.", "values": {"electron_mass_mₑ": "over 50", "electron_masses_by_direction_mₑ": {"at 2° from c": "over 50", "along b": "over 50", "at 2° from the normal to the bc plane": "over 50"}, "electron_density_of_states_mass_mₑ": 23, "effective_density_of_conduction_states_at_300_K_per_cm3": 2.8e+21, "conduction_bottom_at": "zone-boundary point k = (0.5, 0.5, −0.5)", "distance_to_the_next_conduction_band_of_its_spin_eV": 0.08, "hole_mass_mₑ": 40, "hole_masses_by_direction_mₑ": {"at 14° from c": 27, "along b": 37, "at 14° from the normal to the bc plane": "over 50"}, "hole_density_of_states_mass_mₑ": 16, "effective_density_of_valence_states_at_300_K_per_cm3": 1.7e+21, "valence_top_at": "zone-boundary point k = (0.5, 0.5, −0.5)", "distance_to_the_next_valence_band_of_its_spin_eV": 0.24}, "structure": {"cell": {"a": 12.777, "b": 8.054, "c": 9.526, "beta": 118.61}, "sites": [["Cu", "4c", 0.25, 0.25, 0], ["Cu", "4e", 0, 0.5544, 0.25], ["P", "8f", 0.0113, 0.2432, 0.4769], ["P", "8f", 0.1865, 0.0052, 0.1959], ["O", "8f", 0.0364, 0.2674, 0.9078], ["O", "8f", 0.0451, 0.3882, 0.4127], ["O", "8f", 0.0823, 0.1329, 0.1685], ["O", "8f", 0.125, 0.1245, 0.5528], ["O", "8f", 0.2196, 0.4078, 0.8284], ["O", "8f", 0.2263, 0.0705, 0.8542]], "relaxed_in": "r²SCAN", "starting_structure": "a measured one from the Crystallography Open Database"}, "ground_state": {"method": "r²SCAN", "program": "dft", "energy_above_hull_meV_per_atom": 0, "magnetic_order": "antiferromagnetic", "kind_of_order_is_decided_in_this_method": false}, "notes_on_the_results": {"notes": ["The conduction band comes within 0.02 eV of its bottom at the zone-boundary point k = (0.5, 0.5, −0.5) too.", "Electrons, whose edge lies at the zone-boundary point k = (0.5, 0.5, −0.5): 160 mₑ at 2° from c, 480 along b and 1400 at 2° from the normal to the bc plane, with a harmonic mean of 330. Their band comes within 0.02 eV of that edge at the zone-boundary point k = (0.5, 0.5, −0.5), where the gap counts as direct. Their density-of-states mass, with all bands and valleys, is 23.1 mₑ. At the edge's own wavevector, the next band of its spin lies 0.11 eV higher. Among the states within 0.1 eV of the edge, that vertical distance falls to about 0.08 eV.", "Holes, whose edge lies at the zone-boundary point k = (0.5, 0.5, −0.5): 26.6 mₑ at 14° from c, 36.6 along b and 94 at 14° from the normal to the bc plane, with a harmonic mean of 39.7. Their density-of-states mass, with all bands and valleys, is 16.4 mₑ. At the edge's own wavevector, the next band of its spin lies 0.31 eV lower. Among the states within 0.1 eV of the edge, that vertical distance falls to about 0.24 eV.", "The gap of these bands, 1.70 eV, is well under HSE06's, 4.61, but HSE06 can overstate the gaps of such compounds, so either may be the nearer.", "The remaining notes are on the crystal's structure and ground state.", "The magnetic order is undecided, since the lowest states are too close to rank with confidence.", "The gap depends on the order: in r²SCAN and on the same k-points, another state, with a net moment of 0.5 μB per formula unit, has a gap that is 0.06 eV narrower.", "Without a U, the gap in r²SCAN of a compound with moments on an open d shell can be several times too narrow."]}, "run_times": {"this_property": ["r²SCAN single point with band energies, 4 runs (36 atoms, 100 k-points, spin-polarised): from 86 s (bands at 73 k-points) to 4.5 min (bands at 320 k-points) on 16 vCPUs (AMD EPYC), summing to 12 min.", "BoltzTraP2, band interpolation and Boltzmann transport (36 atoms, 10 bands, 113 irreducible k-points): 3 s on 4 vCPUs (AMD EPYC).", "Together these used 3.3 vCPU-hours."]}}